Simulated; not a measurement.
{"formula": "Sc2O3", "space_group": "Ia-3", "property": "the gap and the moments in a hybrid functional", "method": {"name": "a hybrid functional, starting from the crystal as relaxed in r²SCAN", "program": "dft", "settings": {"hybrid": "PBE0"}, "run_in": "PBE0", "as_run": ["The DFT code calculated the crystal as relaxed in r²SCAN, with no atom moved, in PBE0, which has 25% exact exchange at every range, with the rest of exchange and correlation from PBE."], "in_general": "Bands and any moments are made self-consistent in the hybrid from the ground state's magnetic order, with atoms held and without spin–orbit coupling. The less a crystal screens, the more exact exchange it needs. In our tests against 125 nonmagnetic solids' measured gaps, HSE06 was mostly nearer where PBE0 gave under 5 eV, which averaged 0.5 too wide. PBE0 was nearer above. Beyond 6.5 eV both fell short. The DFT code gives the levels and the moments, and our own scripts find the band edges among them."}, "notes": ["The DFT code calculated the crystal as relaxed in r²SCAN, with no atom moved, in PBE0, which has 25% exact exchange at every range, with the rest of exchange and correlation from PBE."], "values": {"band_gap_by_PBE0_in_eV": 6.45}, "structure": {"cell": {"a": 9.836}, "sites": [["Sc", "8a", 0, 0, 0], ["Sc", "24d", 0.2859, 0, 0.25], ["O", "48e", 0.0955, 0.1415, 0.6311]], "relaxed_in": "r²SCAN", "starting_structure": "a measured one from the Crystallography Open Database"}, "notes_on_the_results": {"notes": ["Band gap (PBE0): 6.45 eV, direct, at Γ. r²SCAN's own gap is 4.44 eV, and direct."]}, "run_times": {"this_calculation": ["PBE0 single point with band energies (40 atoms, 3×3×3 k-mesh, bands at 3 k-points): 3.3 min on 16 vCPUs (AMD EPYC)."]}}